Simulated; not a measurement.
{"formula": "Gd4GaSbS9", "space_group": "Aea2", "property": "formation and cohesive energy", "units": {"formation energy": "eV per atom", "cohesive energy": "eV per atom"}, "notes": ["The measured volume is a single paper's, mostly at room temperature, and other papers' can differ from it by 1 or 2%.", "These energies are for 0 K, without zero-point motion, and without spin–orbit coupling unless their method names it.", "The starting structure is a measured one from the Crystallography Open Database, with 60 atoms in the primitive cell.", "Each ground state has the lowest of a few collinear magnetic orders, which needn't be the real crystal's.", "A method without structure_from relaxed the crystal itself. Its time sums all of its runs on this crystal, with any search of magnetic orders. A method with structure_from starts from that ground state, whose runs its time leaves out, and so does one with relaxed_again_from, which then relaxes the crystal by its own method. Runs on elements and free atoms, which many crystals share, are mostly left out too. Machines differ, so like runs' times can differ severalfold. K-points are counted before symmetry."], "calculated": {"the local density approximation": [{"method": "LDA", "program": "our DFT code", "notes": ["Its PAW files were made for PBE, and in tests two programs' LDA formation energies typically differed by 0.01 eV per atom, and by 0.02 in oxides."], "values": {"formation energy": -1.652}, "volume_above_measured_percent": -6.0, "magnetic_order": "ferrimagnetic", "vCPU_hours": 11, "longest_run": "Our DFT code, LDA single point with band energies (60 atoms, 32 k-points, bands at 30 k-points, spin-polarised): 8.2 min on 16 vCPUs (Intel Xeon)", "notes_on_the_results": {"notes": ["Its formation energy is from hcp Gd (space group P6_3/mmc, antiferromagnetic in LDA, unlike the real metal), α-Ga (space group Cmce), rhombohedral Sb (space group R-3m) and orthorhombic S₈ (space group Fddd)."]}}], "GGAs": [{"method": "BLYP", "program": "our DFT code", "values": {"formation energy": -1.588}, "volume_above_measured_percent": 10.6, "magnetic_order": "antiferromagnetic, undecided", "vCPU_hours": 10, "longest_run": "Our DFT code, BLYP relaxation (60 atoms, 8 k-points, spin-polarised, 8 steps): 4.1 min on 16 vCPUs (Intel Xeon)", "notes_on_the_results": {"notes": ["Its formation energy is from hcp Gd (space group P6_3/mmc, antiferromagnetic in BLYP, unlike the real metal), α-Ga (space group Cmce), rhombohedral Sb (space group R-3m) and orthorhombic S₈ (space group Fddd)."]}}, {"method": "PBE", "program": "VASP 6.6.1", "values": {"formation energy": -1.559}, "volume_above_measured_percent": 3.0, "magnetic_order": "antiferromagnetic", "notes_on_the_results": {"notes": ["Its formation energy is from hcp Gd (space group P6_3/mmc, antiferromagnetic in PBE, unlike the real metal), α-Ga (space group Cmce), rhombohedral Sb (space group R-3m) and orthorhombic S₈ (space group Fddd)."]}}, {"method": "PBE", "program": "our DFT code", "values": {"formation energy": -1.565}, "volume_above_measured_percent": 2.7, "magnetic_order": "antiferromagnetic, undecided", "vCPU_hours": 11, "longest_run": "Our DFT code, PBE single point (60 atoms, 32 k-points, spin-polarised): 3.5 min on 16 vCPUs (Intel Xeon)", "notes_on_the_results": {"notes": ["Its formation energy is from hcp Gd (space group P6_3/mmc, antiferromagnetic in PBE, unlike the real metal), α-Ga (space group Cmce), rhombohedral Sb (space group R-3m) and orthorhombic S₈ (space group Fddd)."]}}, {"method": "PBEsol", "program": "our DFT code", "values": {"formation energy": -1.616}, "volume_above_measured_percent": -3.0, "magnetic_order": "antiferromagnetic, undecided", "vCPU_hours": 11, "longest_run": "Our DFT code, PBEsol single point with band energies (60 atoms, 32 k-points, bands at 60 k-points, spin-polarised): 9.9 min on 16 vCPUs (Intel Xeon)", "notes_on_the_results": {"notes": ["Its formation energy is from hcp Gd (space group P6_3/mmc, antiferromagnetic in PBEsol, unlike the real metal), α-Ga (space group Cmce), rhombohedral Sb (space group R-3m) and orthorhombic S₈ (space group Fddd)."]}}, {"method": "PBEsol", "program": "VASP 6.6.1", "values": {"formation energy": -1.61}, "volume_above_measured_percent": -2.9, "magnetic_order": "ferrimagnetic, undecided", "notes_on_the_results": {"notes": ["Its formation energy is from hcp Gd (space group P6_3/mmc, antiferromagnetic in PBEsol, unlike the real metal), α-Ga (space group Cmce), rhombohedral Sb (space group R-3m) and orthorhombic S₈ (space group Fddd)."]}}, {"method": "revPBE", "program": "our DFT code", "values": {"formation energy": -1.495}, "volume_above_measured_percent": 5.9, "magnetic_order": "antiferromagnetic, undecided", "vCPU_hours": 9.6, "longest_run": "Our DFT code, revPBE single point with band energies (60 atoms, 32 k-points, bands at 45 k-points, spin-polarised): 3.7 min on 16 vCPUs (AMD EPYC)"}, {"method": "RPBE", "program": "our DFT code", "values": {"formation energy": -1.485}, "volume_above_measured_percent": 7.2, "magnetic_order": "antiferromagnetic, undecided", "vCPU_hours": 12, "longest_run": "Our DFT code, RPBE single point with band energies (60 atoms, 32 k-points, bands at 39 k-points, spin-polarised): 6.0 min on 16 vCPUs (Intel Xeon)"}], "GGAs with dispersion forces": [{"method": "optB88-vdW", "program": "VASP 6.6.1", "values": {"formation energy": -1.701}, "volume_above_measured_percent": 1.6, "magnetic_order": "antiferromagnetic", "notes_on_the_results": {"notes": ["Its formation energy is from hcp Gd (space group P6_3/mmc, antiferromagnetic in optB88-vdW, unlike the real metal), α-Ga (space group Cmce), rhombohedral Sb (space group R-3m) and orthorhombic S₈ (space group Fddd)."]}}, {"method": "PBE+D3", "program": "our DFT code", "values": {"formation energy": -1.663}, "volume_above_measured_percent": -2.4, "magnetic_order": "ferrimagnetic, undecided", "vCPU_hours": 13, "longest_run": "Our DFT code, PBE+D3 single point with band energies (60 atoms, 32 k-points, bands at 52 k-points, spin-polarised): 8.6 min on 16 vCPUs (Intel Xeon)", "notes_on_the_results": {"notes": ["Its formation energy is from hcp Gd (space group P6_3/mmc, antiferromagnetic in PBE+D3, unlike the real metal), α-Ga (space group Cmce), rhombohedral Sb (space group R-3m) and orthorhombic S₈ (space group Fddd)."]}}, {"method": "revPBE+D3", "program": "our DFT code", "values": {"formation energy": -1.715}, "volume_above_measured_percent": -4.3, "magnetic_order": "ferrimagnetic", "vCPU_hours": 9.8, "longest_run": "Our DFT code, revPBE+D3 single point with band energies (60 atoms, 32 k-points, bands at 73 k-points, spin-polarised): 5.9 min on 16 vCPUs (AMD EPYC)", "notes_on_the_results": {"notes": ["Its formation energy is from hcp Gd (space group P6_3/mmc, antiferromagnetic in revPBE+D3, unlike the real metal), α-Ga (space group Cmce), rhombohedral Sb (space group R-3m) and orthorhombic S₈ (space group Fddd)."]}}, {"method": "rVV10", "program": "VASP 6.6.1", "values": {"formation energy": -1.643}, "volume_above_measured_percent": 3.5, "magnetic_order": "antiferromagnetic", "notes_on_the_results": {"notes": ["Its formation energy is from hcp Gd (space group P6_3/mmc, antiferromagnetic in rVV10, unlike the real metal), α-Ga (space group Cmce), rhombohedral Sb (space group R-3m) and orthorhombic S₈ (space group Fddd)."]}}, {"method": "vdW-DF2", "program": "VASP 6.6.1", "values": {"formation energy": -1.693}, "volume_above_measured_percent": 11.3, "magnetic_order": "antiferromagnetic", "notes_on_the_results": {"notes": ["Its formation energy is from hcp Gd (space group P6_3/mmc, antiferromagnetic in vdW-DF2, unlike the real metal), α-Ga (space group Cmce), rhombohedral Sb (space group R-3m) and orthorhombic S₈ (space group Fddd)."]}}, {"method": "vdW-DF3-opt2", "program": "VASP 6.6.1", "values": {"formation energy": -1.67}, "volume_above_measured_percent": -0.8, "magnetic_order": "antiferromagnetic", "notes_on_the_results": {"notes": ["Its formation energy is from hcp Gd (space group P6_3/mmc, antiferromagnetic in vdW-DF3-opt2, unlike the real metal), α-Ga (space group Cmce), rhombohedral Sb (space group R-3m) and orthorhombic S₈ (space group Fddd)."]}}], "meta-GGAs": [{"method": "LAK", "program": "VASP 6.6.1", "values": {"formation energy": -1.754}, "volume_above_measured_percent": 6.2, "magnetic_order": "antiferromagnetic"}, {"method": "r²SCAN", "program": "our DFT code", "values": {"formation energy": -1.778, "cohesive energy": 4.98}, "volume_above_measured_percent": 1.7, "magnetic_order": "antiferromagnetic, undecided", "vCPU_hours": 17, "longest_run": "Our DFT code, r²SCAN single point with band energies (60 atoms, 32 k-points, bands at 42 k-points, spin-polarised): 9.1 min on 16 vCPUs (Intel Xeon)"}, {"method": "r²SCAN+D3", "program": "our DFT code", "values": {"formation energy": -1.815}, "volume_above_measured_percent": -0.5, "magnetic_order": "antiferromagnetic, undecided", "vCPU_hours": 14, "longest_run": "Our DFT code, r²SCAN+D3 single point with band energies (60 atoms, 32 k-points, bands at 41 k-points, spin-polarised): 6.7 min on 16 vCPUs (Intel Xeon)"}, {"method": "r²SCAN+D4", "program": "our DFT code", "values": {"formation energy": -1.808}, "volume_above_measured_percent": 0.3, "magnetic_order": "antiferromagnetic, undecided", "vCPU_hours": 15, "longest_run": "Our DFT code, r²SCAN+D4 relaxation (60 atoms, 8 k-points, spin-polarised, 6 steps): 6.4 min on 16 vCPUs (Intel Xeon)"}, {"method": "r²SCAN+rVV10", "program": "our DFT code", "values": {"formation energy": -1.806, "cohesive energy": 5.18}, "volume_above_measured_percent": -0.1, "magnetic_order": "antiferromagnetic, undecided", "vCPU_hours": 17, "longest_run": "Our DFT code, r²SCAN+rVV10 single point with band energies (60 atoms, 32 k-points, bands at 54 k-points, spin-polarised): 7.5 min on 16 vCPUs (Intel Xeon)"}, {"method": "r²SCAN+rVV10, corrected for spin–orbit coupling", "program": "our DFT code", "structure_from": "r²SCAN+rVV10", "spin_orbit_shift_from": {"formation energy": "r²SCAN+rVV10+SOC in our DFT code"}, "values": {"formation energy": -1.804}, "vCPU_hours": 23, "longest_run": "Our DFT code, r²SCAN+rVV10+SOC single point with band energies (60 atoms, 4 k-points, bands at 13 k-points): 85 min on 16 vCPUs (AMD EPYC)"}, {"method": "r²SCAN, corrected for spin–orbit coupling", "program": "our DFT code", "structure_from": "r²SCAN", "spin_orbit_shift_from": {"formation energy": "r²SCAN+SOC in our DFT code"}, "values": {"formation energy": -1.776}, "vCPU_hours": 22, "longest_run": "Our DFT code, r²SCAN+SOC single point with band energies (60 atoms, 4 k-points, bands at 13 k-points): 83 min on 16 vCPUs (AMD EPYC)"}], "hybrid functionals": [{"method": "HSE06", "program": "our DFT code", "values": {"formation energy": -1.711}, "volume_above_measured_percent": 1.8, "magnetic_order": "antiferromagnetic, undecided", "vCPU_hours": 39, "longest_run": "Our DFT code, HSE06 single point (60 atoms, 2 k-points, spin-polarised): 19 min on 32 vCPUs (Intel Xeon)"}, {"method": "HSE06+D3", "program": "our DFT code", "values": {"formation energy": -1.819}, "volume_above_measured_percent": -3.9, "magnetic_order": "antiferromagnetic, undecided", "vCPU_hours": 37, "longest_run": "Our DFT code, r²SCAN+rVV10 single point with band energies (60 atoms, 32 k-points, bands at 60 k-points, spin-polarised): 8.7 min on 16 vCPUs (Intel Xeon)"}, {"method": "HSEsol", "program": "our DFT code", "values": {"formation energy": -1.757}, "volume_above_measured_percent": -1.8, "magnetic_order": "antiferromagnetic, undecided", "vCPU_hours": 136, "longest_run": "Our DFT code, HSEsol relaxation (60 atoms, 2 k-points, spin-polarised, 7 steps): 92 min on 32 vCPUs (Intel Xeon)"}, {"method": "PBE0", "program": "our DFT code", "values": {"formation energy": -1.726}, "volume_above_measured_percent": 1.7, "magnetic_order": "antiferromagnetic, undecided", "vCPU_hours": 46, "longest_run": "Our DFT code, PBE0 single point (60 atoms, 2 k-points, spin-polarised): 24 min on 32 vCPUs (AMD EPYC)"}, {"method": "r²SCAN0", "program": "our DFT code", "values": {"formation energy": -1.849}, "volume_above_measured_percent": 1.6, "magnetic_order": "antiferromagnetic, undecided", "vCPU_hours": 43, "longest_run": "Our DFT code, r²SCAN0 single point (60 atoms, 2 k-points, spin-polarised): 18 min on 32 vCPUs (Intel Xeon)", "notes_on_the_results": {"notes": ["Its formation energy is from hcp Gd (space group P6_3/mmc, antiferromagnetic in the lowest state that our search found in r²SCAN0, unlike the real metal), α-Ga (space group Cmce), rhombohedral Sb (space group R-3m) and orthorhombic S₈ (space group Fddd)."]}}, {"method": "r²SCANh", "program": "our DFT code", "values": {"formation energy": -1.806}, "volume_above_measured_percent": 1.8, "magnetic_order": "antiferromagnetic, undecided", "vCPU_hours": 38, "longest_run": "Our DFT code, r²SCANh single point (60 atoms, 2 k-points, spin-polarised): 13 min on 32 vCPUs (Intel Xeon)"}, {"method": "HSE06, corrected for spin–orbit coupling", "program": "our DFT code", "structure_from": "HSE06", "spin_orbit_shift_from": {"formation energy": "r²SCAN+SOC in our DFT code"}, "values": {"formation energy": -1.709}, "vCPU_hours": 21, "longest_run": "Our DFT code, r²SCAN+SOC single point with band energies (60 atoms, 4 k-points, bands at 13 k-points): 78 min on 16 vCPUs (AMD EPYC)"}]}, "without_a_value": [{"methods": ["B3LYP in our DFT code"], "why": "It ran, and gave no value of this that we count. Its report says: Elemental Sb couldn't be calculated in B3LYP, so there is no formation energy."}, {"methods": ["AM05 in VASP", "BEEF-vdW in VASP", "rev-vdW-DF2 in VASP", "optB86b-vdW in VASP", "vdW-DF-cx in VASP", "r²SCAN in VASP", "r²SCAN in ABINIT"], "why": "It gave no result. It was stopped before it finished."}, {"methods": ["SCAN in VASP"], "why": "Our set-up doesn't run it."}, {"methods": ["revTPSS in VASP"], "why": "Our set-up doesn't run it."}, {"methods": ["MS2 in VASP"], "why": "Our set-up doesn't run it."}, {"methods": ["r²SCAN-L in VASP"], "why": "Our set-up doesn't run it."}, {"methods": ["OFR2 in VASP"], "why": "Our set-up doesn't run it."}]}